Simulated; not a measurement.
{"material": "amorphous SiO₂/largely crystalline HfO₂ with an oxide layer of 75% B and 25% Ga", "family": "dipole layers between amorphous silica and largely crystalline hafnia", "design": {"dopant": "B", "codopant": "Ga", "share": 25}, "added_cations_1e14_per_cm2": {"B": 5.44, "Ga": 1.81}, "method": "Learned potentials made this structure. NEP89 quenched the two films, and PET-MAD relaxed them, and then, with every mass set to 25 u, melted the middle of the stack at 5000 K, held it at 3200 K for 4.5 ps, cooled it to 1400 K in 9 ps and then to 100 K, and relaxed it. r²SCAN at 500 eV (PAW, Γ point, dipole correction) then relaxed it for up to 12 steps, towards 0.12 eV/Å. Atoms tagged 0 stayed where the potentials put them, and those tagged 2 moved as one body. The undoped stacks' and crystalline oxides' values were calculated beforehand in the DFT code, with the same PAW files. A threshold shift is the vacuum step of a blank, which is the same stack with a layer of HfO₂, less this stack's.", "check_against_measurements": "This method missed its check: for six elements, differences between mean shifts were 0.32 V off, where 0.25 was allowed and predicting no change gives 0.44. That supports a large change's direction, and not its size. The other quantities are unchecked. No measured shift was compared for B. No measured shift was compared for Ga.", "limits": "There is no silicon channel, gate metal or fixed charge, and the layer was put at the interface by hand. The potentials have no explicit long-range electrostatics. PET-MAD's energies favour large dipoles more than r²SCAN's do, so it probably exaggerates differences between layers. The slab's free faces can set its gap. The melt's height is fixed by an assumed volume for each oxide, which the added thickness mostly repeats.", "note": "This is one small glass. Its step scatters from glass to glass by 0.6 to 1.2 V, depending on the layer, so only the mean of many is a prediction. A state's shares are as the DFT code divides it among the atoms, and another division would give other shares.", "zero_of_the_shifts": "The blank only adds HfO₂ to HfO₂, which should shift nothing, yet its vacuum step lies 0.26 ± 0.05 V from that of the stack with no layer, for an unknown cause. So the zero of these shifts is unsure by about that much, and those from the blank were mostly more negative than the measured ones.", "threshold_shift_of_all_cells_V": {"mean": 0.026, "standard_error": 0.08, "cells": 128, "mean_from_the_stack_with_no_layer": 0.29}, "r2SCAN": {"vacuum_step_hafnia_less_silica_eV": -1.824, "slab_gap_eV": 4.186, "highest_filled_state_shares": {"O": 0.95, "Si": 0.0, "Hf": 0.04, "B": 0.0, "Ga": 0.0}, "lowest_empty_state_shares": {"O": 0.39, "Si": 0.0, "Hf": 0.57, "B": 0.0, "Ga": 0.04}, "threshold_shift_V": 1.277, "largest_force_left_eV_per_angstrom": 0.072, "dopants": {"B": {"effective_coordination_number": 2.97, "oxygen_bond_angstrom": 1.374, "share_of_its_oxygens_on_Si": 0.35, "share_of_its_oxygens_on_Hf": 0.59}, "Ga": {"effective_coordination_number": 4.19, "oxygen_bond_angstrom": 1.875, "share_of_its_oxygens_on_Si": 0.22, "share_of_its_oxygens_on_Hf": 0.67}}, "Si_O_Si_bridges": 41, "oxygens_on_one_Si": 14, "O_O_bonds": 0}, "structure_from_the_learned_potentials": {"cell_angstrom": [10.5, 10.5, 29.0], "elements": "O O Si Si O O O O O Si O O O Si Si Si O O Si O Si O O Si O Si O Si O O O O O O O Si Si O Si O Si Si Si O O O Si Si O Si O O O O Si O O Si O O O O O O Si O O O O O Si O Hf O O O O Hf Hf Hf O O O O O Hf O Hf O Hf O O O O Hf Hf O O Hf O O O Hf Hf Hf O O O O Hf O O Hf O O Hf Hf O O O O O O O O Hf O Hf O O O O Hf O O O Hf Hf O Hf O O Hf O B O O B O Ga O B O O O O B O O B O O Ga B", "tags": "01011100010100111110101100111011011000000010000101000001101110110101001122121222111121212111222212121112122211222112112212211112111212212221121211111111111111111111", "positions_angstrom": [[4.548, 9.423, 6.437], [9.66, 3.632, 9.534], [1.286, 8.733, 9.046], [2.4, 1.831, 9.416], [6.8, 1.166, 16.963], [6.842, 10.226, 11.886], [8.358, 1.677, 8.607], [8.595, 7.397, 7.9], [8.01, 4.345, 7.712], [4.101, 5.716, 10.294], [7.079, 8.586, 5.947], [3.034, 0.548, 10.1], [4.397, 6.359, 8.824], [4.321, 5.8, 7.327], [6.783, 0.599, 15.432], [4.757, 8.012, 12.278], [8.607, 8.516, 10.492], [8.486, 1.569, 12.132], [9.244, 4.618, 10.734], [0.946, 1.65, 8.589], [9.314, 7.399, 9.397], [2.76, 8.645, 8.358], [6.387, 1.319, 10.028], [1.617, 0.875, 16.817], [8.089, 6.135, 5.721], [7.242, 4.876, 6.368], [6.346, 7.811, 11.893], [6.951, 1.305, 11.55], [5.287, 0.072, 15.13], [6.336, 0.711, 5.465], [4.08, 6.755, 11.528], [2.554, 5.216, 10.275], [6.229, 2.314, 7.505], [9.907, 9.922, 19.112], [2.461, 4.336, 12.736], [0.662, 1.818, 6.978], [0.393, 9.435, 6.371], [3.767, 2.085, 8.439], [6.037, 2.273, 5.907], [2.039, 2.406, 6.403], [8.977, 3.139, 8.176], [6.831, 1.205, 8.505], [2.619, 10.078, 11.301], [0.237, 0.528, 6.072], [6.647, 10.227, 7.884], [4.456, 2.57, 5.766], [3.451, 2.866, 7.022], [7.626, 8.804, 11.803], [1.895, 8.942, 5.93], [1.718, 4.266, 11.296], [9.952, 2.892, 6.893], [6.951, 3.549, 5.395], [3.434, 4.455, 7.304], [9.718, 8.455, 5.778], [8.378, 7.651, 6.313], [6.019, 2.506, 12.142], [1.96, 2.826, 10.606], [3.227, 8.516, 6.785], [8.46, 8.716, 13.236], [0.145, 4.638, 11.575], [3.984, 9.296, 11.666], [3.613, 6.975, 6.457], [1.944, 1.262, 15.313], [5.262, 4.562, 10.499], [6.135, 9.835, 6.387], [8.894, 6.058, 10.143], [0.512, 7.299, 9.223], [9.815, 0.773, 13.997], [0.296, 9.447, 7.984], [5.799, 5.492, 6.761], [6.217, 4.076, 11.736], [1.438, 9.199, 10.582], [1.512, 0.109, 22.075], [5.347, 8.864, 21.596], [1.306, 7.126, 19.907], [0.143, 0.113, 23.548], [9.733, 8.505, 15.263], [9.349, 1.859, 23.175], [1.511, 7.11, 22.074], [9.349, 8.858, 23.178], [3.289, 5.614, 18.821], [10.458, 0.739, 17.081], [1.697, 0.314, 19.944], [6.115, 7.062, 19.908], [5.392, 7.112, 23.554], [6.364, 1.707, 18.822], [8.204, 0.109, 23.603], [5.166, 5.108, 19.473], [2.624, 1.859, 21.791], [8.591, 4.095, 19.216], [8.489, 1.982, 19.111], [6.005, 4.452, 15.156], [0.144, 7.112, 23.548], [8.203, 3.61, 23.602], [4.096, 8.858, 23.179], [6.76, 7.11, 22.08], [3.822, 5.089, 14.503], [0.096, 5.365, 21.591], [1.068, 7.373, 15.537], [7.872, 1.86, 21.792], [1.658, 6.041, 14.226], [3.577, 8.364, 19.074], [7.098, 5.477, 16.341], [1.511, 3.61, 22.074], [5.544, 9.007, 19.406], [8.203, 7.109, 23.605], [5.392, 0.111, 23.552], [7.872, 5.36, 21.791], [1.818, 9.098, 14.678], [3.225, 1.913, 19.547], [7.874, 8.859, 21.792], [5.392, 3.611, 23.554], [4.096, 5.359, 23.18], [9.198, 5.843, 16.192], [7.598, 4.03, 17.595], [4.097, 1.858, 23.181], [3.809, 9.19, 15.382], [5.215, 8.61, 17.156], [0.097, 8.864, 21.591], [5.346, 5.364, 21.597], [4.711, 3.108, 18.866], [0.143, 3.611, 23.546], [2.951, 3.61, 23.602], [2.406, 10.015, 17.253], [2.193, 3.614, 20.078], [10.41, 1.422, 19.205], [9.563, 5.803, 18.591], [6.761, 0.108, 22.08], [7.409, 8.769, 17.889], [6.904, 7.432, 15.93], [10.484, 3.508, 19.107], [2.952, 0.109, 23.603], [1.578, 8.934, 19.011], [0.096, 1.864, 21.589], [2.625, 8.86, 21.788], [6.778, 0.045, 19.961], [9.348, 5.359, 23.176], [6.76, 3.61, 22.08], [5.345, 1.865, 21.596], [1.272, 5.243, 19.176], [0.415, 8.262, 17.44], [2.951, 7.109, 23.601], [9.311, 9.45, 17.263], [2.624, 5.36, 21.79], [8.675, 9.002, 14.542], [7.83, 4.238, 11.471], [1.906, 1.98, 17.996], [8.674, 1.288, 13.479], [4.502, 8.123, 13.886], [3.954, 7.017, 17.722], [4.6, 0.515, 19.013], [2.632, 5.177, 13.799], [7.543, 1.503, 14.31], [5.523, 5.879, 17.636], [0.888, 5.69, 17.145], [2.977, 7.479, 16.279], [5.122, 4.805, 14.183], [5.649, 4.975, 12.941], [2.015, 0.399, 12.514], [9.994, 5.77, 17.264], [7.911, 9.818, 15.448], [6.738, 3.744, 20.017], [1.076, 0.292, 14.003], [6.558, 8.264, 16.915]]}, "structure_after_r2SCAN": {"cell_angstrom": [10.5, 10.5, 29.0], "elements": "O O Si Si O O O O O Si O O O Si Si Si O O Si O Si O O Si O Si O Si O O O O O O O Si Si O Si O Si Si Si O O O Si Si O Si O O O O Si O O Si O O O O O O Si O O O O O Si O Hf O O O O Hf Hf Hf O O O O O Hf O Hf O Hf O O O O Hf Hf O O Hf O O O Hf Hf Hf O O O O Hf O O Hf O O Hf Hf O O O O O O O O Hf O Hf O O O O Hf O O O Hf Hf O Hf O O Hf O B O O B O Ga O B O O O O B O O B O O Ga B", "tags": "01011100010100111110101100111011011000000010000101000001101110110101001122121222111121212111222212121112122211222112112212211112111212212221121211111111111111111111", "positions_angstrom": [[4.548, 9.423, 6.437], [9.744, 3.645, 9.48], [1.286, 8.733, 9.046], [2.417, 1.745, 9.388], [7.142, 0.859, 16.87], [6.938, 10.133, 11.931], [8.358, 1.677, 8.607], [8.595, 7.397, 7.9], [8.01, 4.345, 7.712], [4.183, 5.577, 10.243], [7.079, 8.586, 5.947], [3.092, 0.422, 9.953], [4.397, 6.359, 8.824], [4.321, 5.8, 7.327], [7.059, 0.338, 15.329], [4.886, 7.864, 12.12], [8.677, 8.53, 10.414], [8.637, 1.434, 12.026], [9.365, 4.588, 10.718], [0.946, 1.65, 8.589], [9.338, 7.377, 9.377], [2.76, 8.645, 8.358], [6.427, 1.229, 10.047], [1.936, 0.527, 16.649], [8.089, 6.135, 5.721], [7.242, 4.876, 6.368], [6.467, 7.691, 11.729], [7.059, 1.206, 11.543], [5.552, -0.152, 15.05], [6.336, 0.711, 5.465], [4.168, 6.563, 11.509], [2.657, 5.018, 10.235], [6.229, 2.314, 7.505], [10.205, 9.594, 18.965], [2.665, 4.059, 12.675], [0.662, 1.818, 6.978], [0.393, 9.435, 6.371], [3.767, 2.085, 8.439], [6.037, 2.273, 5.907], [2.039, 2.406, 6.403], [8.977, 3.139, 8.176], [6.831, 1.205, 8.505], [2.787, 9.949, 11.181], [0.237, 0.528, 6.072], [6.647, 10.227, 7.884], [4.456, 2.57, 5.766], [3.451, 2.866, 7.022], [7.718, 8.715, 11.74], [1.895, 8.942, 5.93], [1.825, 4.1, 11.288], [9.952, 2.892, 6.893], [6.951, 3.549, 5.395], [3.434, 4.455, 7.304], [9.718, 8.455, 5.778], [8.378, 7.651, 6.313], [6.174, 2.436, 12.153], [1.978, 2.639, 10.645], [3.227, 8.516, 6.785], [8.602, 8.51, 13.123], [0.267, 4.548, 11.57], [4.139, 9.1, 11.399], [3.613, 6.975, 6.457], [2.294, 0.925, 15.162], [5.387, 4.454, 10.418], [6.135, 9.835, 6.387], [8.983, 6.046, 10.185], [0.512, 7.299, 9.223], [10.068, 0.544, 13.784], [0.296, 9.447, 7.984], [5.799, 5.492, 6.761], [6.348, 3.99, 11.668], [1.476, 9.16, 10.591], [1.977, -0.354, 21.847], [5.812, 8.4, 21.368], [1.76, 6.685, 19.695], [0.608, -0.35, 23.32], [9.992, 8.269, 15.084], [9.814, 1.396, 22.947], [1.976, 6.646, 21.846], [9.814, 8.394, 22.95], [3.708, 5.182, 18.554], [10.796, 0.367, 16.904], [2.109, -0.147, 19.734], [6.561, 6.604, 19.697], [5.857, 6.649, 23.326], [6.762, 1.309, 18.743], [8.668, -0.354, 23.375], [5.577, 4.717, 19.234], [3.088, 1.396, 21.563], [8.999, 3.743, 18.986], [8.881, 1.631, 18.925], [6.303, 4.14, 14.979], [0.609, 6.649, 23.32], [8.668, 3.147, 23.374], [4.561, 8.395, 22.951], [7.225, 6.646, 21.852], [4.042, 4.742, 14.48], [0.561, 4.902, 21.363], [1.293, 7.096, 15.374], [8.336, 1.396, 21.564], [1.91, 5.765, 14.114], [3.99, 7.922, 18.831], [7.497, 5.168, 16.075], [1.976, 3.146, 21.846], [5.976, 8.56, 19.154], [8.668, 6.645, 23.377], [5.857, -0.352, 23.324], [8.337, 4.897, 21.563], [2.026, 8.83, 14.53], [3.627, 1.47, 19.333], [8.339, 8.396, 21.564], [5.857, 3.148, 23.326], [4.56, 4.896, 22.952], [9.638, 5.7, 16.041], [8.092, 3.763, 17.325], [4.561, 1.395, 22.953], [4.032, 8.99, 15.274], [5.544, 8.24, 16.885], [0.562, 8.4, 21.363], [5.81, 4.901, 21.369], [5.102, 2.685, 18.704], [0.608, 3.148, 23.318], [3.416, 3.147, 23.374], [2.752, 9.676, 17.081], [2.598, 3.163, 19.864], [10.79, 1.043, 19.057], [9.985, 5.458, 18.445], [7.226, -0.355, 21.852], [7.714, 8.318, 17.669], [7.231, 7.099, 15.621], [10.878, 3.127, 18.897], [3.416, -0.354, 23.375], [2.008, 8.499, 18.811], [0.561, 1.401, 21.361], [3.09, 8.396, 21.56], [7.221, -0.425, 19.745], [9.813, 4.896, 22.948], [7.225, 3.147, 21.852], [5.81, 1.402, 21.368], [1.694, 4.811, 18.961], [0.722, 7.924, 17.298], [3.415, 6.646, 23.373], [9.619, 9.112, 17.138], [3.089, 4.896, 21.562], [8.902, 8.764, 14.415], [7.96, 4.152, 11.43], [2.259, 1.599, 17.835], [8.906, 1.085, 13.345], [4.674, 8.005, 13.72], [4.319, 6.597, 17.421], [5.006, 0.063, 18.872], [2.87, 4.877, 13.744], [7.813, 1.27, 14.231], [5.944, 5.528, 17.396], [1.293, 5.34, 16.984], [3.239, 7.21, 16.113], [5.344, 4.562, 14.102], [5.794, 4.91, 12.866], [2.382, 0.258, 12.476], [10.413, 5.494, 17.122], [8.168, 9.557, 15.347], [7.15, 3.337, 19.775], [1.317, 0.028, 13.86], [6.875, 7.896, 16.631]]}, "run_times": ["melt and quench of 2 cells with the learned potential PET-MAD, 64 runs (164 atoms): 2,203 to 5,410 s each on 4 vCPUs (AMD EPYC, Intel Xeon).", "r²SCAN relaxation, 128 runs (164 atoms): 99 to 746 s each on 16 vCPUs (AMD EPYC, Intel Xeon).", "HSE06 single point, 4 runs (164 atoms): 382 to 985 s each on 16 vCPUs (AMD EPYC, Intel Xeon)."]}